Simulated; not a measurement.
{"formula": "V3SnN", "space_group": "Cmcm", "property": "magnetic ground state among collinear orders", "method": {"name": "r²SCAN", "program": "dft", "known_error": "On metals of V to Ni other than oxides and halides in our tests, it told rightly whether a magnet has a net moment or is an antiferromagnet in 82 of 96, made strong magnets' net moments 14% too large on average, and gave moments to 13 of 22 that have no magnetic order. Its competing phases and elements may have used any of our builds. Put on one zero, their energies agreed within 0.13 meV per atom in nine of ten, but about one magnetic run in fifty ended in another state."}, "notes": ["The moments are spins alone, and a site's is that within a sphere whose radius is about 0.4 of its atom's shortest bond.", "A label such as V1 counts that element's sites, in the structure's order.", "The values with spin–orbit coupling rest on a further run, with no atom moved and the spins started along c. All the others leave it out.", "Plain r²SCAN's moments in the antiferromagnetic metals that we tested were about right where the measured ones are large, but 1 to 2 μB too high where those are about 2 μB or less. Plain r²SCAN also gives moments, small or large, to many metals that have no magnetic order."], "caution": "Some of these results are doubtful; see the notes after them.", "structure": {"cell": {"a": 3.087, "b": 11.343, "c": 7.873}, "sites": [["V", "4c", 0, 0.03, 0.25], ["V", "8f", 0, 0.3922, 0.0488], ["Sn", "4c", 0, 0.7388, 0.25], ["N", "4a", 0, 0, 0]], "relaxed_in": "r²SCAN", "starting_structure": "a calculated one from the Open Quantum Materials Database"}, "values": {"magnetic_order": "antiferromagnetic", "kind_of_order_is_decided_in_this_method": true, "net_moment_μB_per_formula_unit": 0.0, "site_moments_μB": {"V1": [0.95, -0.95], "V2": [1.01, -1.01], "Sn": [0.07, -0.07]}, "with_spin_orbit": {"sizes_of_spin_moments_μB": {"V": 0.98}}, "without_it_on_the_same_k_points": {"sizes_of_spin_moments_μB": {"V": 0.98}}, "list_of_orders": [{"order": "the ground state's order (spins opposed in all of the V2–V2 pairs at 2.56 Å, all of the V1–V2 pairs at 2.71 Å, none of the V1–V1 pairs at 3.09 Å, none of the V2–V2 pairs at 3.66 Å, all of the V1–V1 pairs at 3.99 Å and all of the V2–V2 pairs at 4.01 Å)", "energy_meV_per_magnetic_atom": -41}, {"order": "spins opposed in all of the V2–V2 pairs at 2.56 Å, all of the V1–V2 pairs at 2.71 Å, none of the V1–V1 pairs at 3.09 Å, all of the V2–V2 pairs at 3.66 Å, all of the V1–V1 pairs at 3.99 Å and all of the V2–V2 pairs at 4.01 Å (0.4 to 0.9 μB on V)", "energy_meV_per_magnetic_atom": -21}, {"order": "spins opposed in none of the V2–V2 pairs at 2.56 Å, all of the V1–V2 pairs at 2.71 Å, none of the V1–V1 pairs at 3.09 Å, all of the V2–V2 pairs at 3.66 Å, none of the V1–V1 pairs at 3.99 Å and none of the V2–V2 pairs at 4.01 Å (0.7 μB on V)", "energy_meV_per_magnetic_atom": -19.4}, {"order": "no moments", "energy_meV_per_magnetic_atom": 0}]}, "ground_state": {"method": "r²SCAN", "program": "dft", "energy_above_hull_meV_per_atom": 104}, "notes_on_the_results": {"notes": ["By their coarse meshes of k-points, the list's energies can be several meV off.", "Spins are opposed in all of the V2–V2 pairs at 2.56 Å and in all of the V1–V2 pairs at 2.71 Å. The pairs that N bridges at over 140° are V–N–V at 3.99 Å (180°) and 4.01 Å (180°), all opposed.", "This is the lowest state found from 32 collinear starts. The list's distances and energies, per V, are from rougher runs with fewer k-points, on one structure close to the final one. With the two compared states relaxed and with the full k-points, this state lies 19.8 meV per V below the state without moments. The list leaves out further states, from −13.6 up."]}}